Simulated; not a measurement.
{"formula": "CuSnIrS4", "space_group": "Imma", "property": "surface energy and band edges", "of": {"face": "(1 0 0)", "termination": "half a plane of Sn, with S at 0.21 Å beneath it as cut"}, "method": {"name": "r²SCAN on a slab, with HSE06 for the band edges that are marked so", "program": "dft", "known_error": "In our tests on ten faces, ionisation energies were on average 0.4 eV off in HSE06 and 0.8 in r²SCAN, and up to 1.1 and 1.7 too low (MgO), and seven faces' affinities 0.3 and 0.4 eV off on average, and up to 0.9 and 1.2; the surface energy is untested."}, "notes": ["The band edges given are the crystal's own.", "The surface stress is rough: in our test on one face of a metal, it went from 0.8 to 1.9 N/m with the mesh and the thickness.", "The cut leaves half of one plane on each side, and a face that ends in a whole plane can have very different values.", "The cut breaks 8.2 Sn–S (2.54 to 2.56 Å) and 5.5 Cu–S (2.36 Å) bonds per nm², for the two new faces together.", "The slab is bare and stoichiometric. A learned potential (PET-OMat) chose its cut and starting positions, from which r²SCAN relaxed it, with its middle held. A reconstruction may have been missed.", "The values leave out spin–orbit coupling.", "The remaining notes are on the crystal's structure and ground state.", "r²SCAN puts Cu's and Ag's filled d levels too high, so such a compound's gap is typically 0.6 to 1.1 eV too narrow, and can close."], "caution": "Some of these results are doubtful; see the notes after them.", "structure": {"cell": {"a": 7.199, "b": 7.225, "c": 10.12}, "sites": [["Cu", "4e", 0, 0.25, 0.6223], ["Sn", "4c", 0.25, 0.25, 0.25], ["Ir", "4a", 0, 0, 0], ["S", "8h", 0, 0.0011, 0.7647], ["S", "8i", 0.2207, 0.25, 0.0003]], "relaxed_in": "r²SCAN", "starting_structure": "a calculated one from the Alexandria database", "slab": {"atoms": 70, "thickness_A": 18.0, "surface_cell": {"a": 7.22, "b": 10.12, "gamma": 90.0}}}, "values": {"surface_energy_J_per_m2": 0.7, "ionisation_energy_eV": 5.23, "electron_affinity_eV": 4.3, "ionisation_energy_hse06_eV": 5.59, "electron_affinity_hse06_eV": 4.05, "work_function_eV": 5.17, "gap_at_face_eV": 0.0, "tensile_surface_stress_averaged_over_directions_N_per_m": 0.2, "outer_atoms_move_out_from_slab_middle_A": {"Sn": 0.28}}, "ground_state": {"method": "r²SCAN", "program": "dft", "energy_above_hull_meV_per_atom": 0, "magnetic_order": "none"}, "notes_on_the_results": {"notes": ["The face has states of its own at the Fermi level. Moments or a larger reconstruction could open a gap and lower the energy.", "The band edges in HSE06 rest on its gap for the crystal, of 1.54 eV. In our tests on eight semiconductors of Ru or Ir, HSE06's gaps were 0.3 eV wider than measured on average, and r²SCAN's were the nearer in six.", "HSE06 was run on a mesh that is coarse for a slab with no gap, so its band edges are less sure.", "Another cut of this face gives 0.72 J/m², as the mean of its two sides."]}, "run_times": {"this_property": ["The learned potential PET-OMat, first guess at the structure, which DFT may not use (14 atoms): 8 s on 4 vCPUs (AMD EPYC).", "The learned potential PET-OMat, screening and relaxations of candidate slabs, 3 runs (at most 128 atoms): from 91 s (1 face) to 7.6 min (12 faces) on 16 vCPUs (AMD EPYC), summing to 12 min.", "r²SCAN single point, 22 runs: from 29 s (56 atoms, 6 k-points, cell with vacuum) to 5.9 min (70 atoms, 48 k-points, cell with vacuum) on 16 vCPUs, summing to 52 min.", "r²SCAN single point, 6 runs: from 24 s (14 atoms, 192 k-points) to 69 s (42 atoms, 6 k-points, cell with vacuum) on 4 vCPUs (Intel Xeon), summing to 4.6 min.", "r²SCAN relaxation in a fixed cell, 15 runs (cell with vacuum): from 26 s (28 atoms, 36 k-points, 5 steps) to 5.5 min (56 atoms, 15 k-points, 6 steps) on 16 vCPUs, summing to 28 min.", "HSE06 single point with band energies (14 atoms, 4×4×4 k-mesh, bands at 2 k-points): 43 s on 16 vCPUs (AMD EPYC).", "r²SCAN single point with band energies (14 atoms, 4×4×4 k-mesh, bands at 1 k-point): 16 s on 4 vCPUs (Intel Xeon).", "r²SCAN single point with band energies (84 atoms, 40 k-points, bands at 17 k-points, cell with vacuum): 5.7 min on 16 vCPUs (Intel Xeon).", "HSE06 single point, 5 runs (cell with vacuum): from 2.2 min (42 atoms, 6 k-points) to 8.8 min (56 atoms, 9 k-points) on 16 vCPUs (Intel Xeon), summing to 25 min.", "Together these used 33 vCPU-hours.", "These runs were for 5 cuts of its faces together."]}}